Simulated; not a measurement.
{"formula": "Ba4AgZn", "space_group": "P4/mmm", "property": "relaxed structure and formation energy", "method": {"name": "r²SCAN+rVV10", "program": "dft", "known_error": "On layered crystals in our tests, it missed measured formation enthalpies by 0.08 eV per atom and volumes by 1.9% on average. Its competing phases and elements may have used any of our builds. Put on one zero, their energies agreed within 0.13 meV per atom in nine of ten, but about one magnetic run in fifty ended in another state."}, "notes": ["A learned potential took the relaxation's first steps, and DFT finished it. No distortion of lower symmetry was looked for, except any that an order of spins or orbitals brings, so the crystal may be unstable against one.", "The hull is built from a list of measured and predicted phases of these elements, in the same method. Most of those were relaxed by a learned potential and then loosely by DFT, which in a few left the potential's cell as it was.", "In our tests the cohesive energies of 22 transition metals missed by 0.4 eV per atom on average, and a compound carries its elements' errors in proportion.", "The states at the Fermi level are averaged over about 0.1 eV.", "A label such as Ba1 counts that element's sites, in the structure's order.", "The formation energy is relative to bcc Ba, fcc Ag and hcp Zn.", "Our list of phases has no other structure of this formula, so none was compared."], "caution": "Some of these results are doubtful; see the notes after them.", "structure": {"cell": {"a": 4.098, "c": 15.245}, "sites": [["Ba", "2g", 0, 0, 0.3747], ["Ba", "2h", 0.5, 0.5, 0.127], ["Ag", "1a", 0, 0, 0], ["Zn", "1d", 0.5, 0.5, 0.5]], "relaxed_in": "r²SCAN+rVV10", "before_relaxation": {"source": "a calculated one from the Alexandria database", "space_group": "P4/mmm", "cell": {"a": 4.188, "c": 14.963}, "sites": [["Ba", "2g", 0, 0, 0.372], ["Ba", "2h", 0.5, 0.5, 0.1306], ["Ag", "1a", 0, 0, 0], ["Zn", "1d", 0.5, 0.5, 0.5]]}}, "values": {"formation_energy_eV_per_atom": -0.149, "energy_above_hull_meV_per_atom": 3, "cohesive_energy_eV_per_atom": 2.44, "band_gap_eV": 0.0, "states_at_fermi_level_per_eV_per_atom": 0.95, "unenhanced_sommerfeld_coefficient_mJ_per_K2_per_mol_of_atoms": 2.24, "density_g_per_cm3": 4.69, "volume_Å3_per_atom": 42.67, "magnetic_order": "ferromagnetic", "kind_of_order_is_decided_in_this_method": false, "net_moment_μB_per_formula_unit": 0.67, "dimensions_of_bonding": 2, "is_polar": false, "nearest_neighbours_Å": {"Ba–Zn": 3.47, "Ba–Ag": 3.48}, "neighbours": {"Ba1": "4 Zn at 3.47 Å and 5 Ba (1 at 3.82 and 4 at 4.10 Å)", "Ba2": "4 Ag at 3.48 Å and 5 Ba (1 at 3.87 and 4 at 4.10 Å)", "Ag": "8 Ba at 3.48 Å [cube]", "Zn": "8 Ba at 3.47 Å [cube]"}, "lowest_mixture_of_other_formulas": [{"formula": "Ba2Zn", "space_group": "I4/mmm", "share_of_atoms": 0.5, "formation_energy_eV_per_atom": -0.144, "structure_is_from": "the Materials Project"}, {"formula": "BaAg", "space_group": "Pnma", "share_of_atoms": 0.333, "formation_energy_eV_per_atom": -0.242, "structure_is_from": "the Materials Project"}, {"formula": "Ba", "share_of_atoms": 0.167}], "energy_above_that_mixture_meV_per_atom": 3}, "notes_on_the_results": {"notes": ["The strongest bonds, judged by their lengths, form layers, and the shortest contact between those is Ba–Ba at 4.76 Å.", "The relaxed crystal is itself among the listed phases, one from Alexandria.", "The magnetic order is undecided, since no order with opposed spins was tried. DFT often gives a metal weak moments that the real one lacks, so this one's may not be real."]}, "run_times": {"relaxation_and_ground_state": ["The learned potential PET-MAD, first guess at the structure, which DFT may not use (6 atoms): 13 s on 4 vCPUs (AMD EPYC).", "r²SCAN+rVV10 single point, 4 runs (6 atoms): from 9 s (144 k-points, light settings) to 20 s (144 k-points, spin-polarised, light settings) on 4 vCPUs (AMD EPYC), summing to 63 s.", "r²SCAN+rVV10 relaxation, 5 runs (6 atoms): from 9 s (243 k-points, 4 steps) to 29 s (392 k-points, spin-polarised, 4 steps) on 16 vCPUs (AMD EPYC), summing to 80 s.", "r²SCAN+rVV10 single point with band energies (6 atoms, 392 k-points, bands at 103 k-points, spin-polarised): 28 s on 16 vCPUs (AMD EPYC).", "Together these used 34 vCPU-minutes."]}}